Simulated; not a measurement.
{"formula": "Sc3Pd12Zn", "space_group": "P4/mmm", "property": "optical response and colour of a metal", "method": {"name": "r²SCAN", "program": "dft", "known_error": "In our tests on 21 metals, its reflectance near 633 nm missed the measured one by 4 percentage points in the median, but by 19 to 28 in copper, TiN and AuAl₂, and in an earlier test by 38 in VN."}, "notes": ["The spectrum is that of independent particles, without local fields or spin–orbit coupling. The free electrons' damping isn't calculated, but taken as 0.1 eV. The transitions between bands are smeared by 0.1 eV, and their lifetimes, which would smooth peaks and dips, are left out.", "A reflectance is a flat surface's at normal incidence, and the colour is that of its mirror reflection in daylight. They and ε are means over polarisations. The film is free-standing and has that mean ε, and the sunlight is AM1.5G. The sphere is far smaller than the wavelength, and a value for a range is a mean over photon energy.", "The lowest plasmon is taken as the first energy at which ε₁ rises through zero with an ε₂ under 2, or under 5 if that zero is sharp. The strongest peak of energy loss can lie far higher. Over 8 eV ε₁ often grazes zero, so the plasmon can be many eV wide, and another zero could have counted. Its energy hasn't been tested against measurement."], "values": {"unscreened_plasma_energy_of_free_electrons_eV": 4.09, "least_unscreened_plasma_energy_over_polarisations_eV": 3.24, "polarisation_of_plasmon_and_onset": "across c", "lowest_plasmon_eV": 9.14, "interband_onset_eV": null, "reflectance_percent": {"450 nm": 69, "550 nm": 59, "633 nm": 49, "650 nm": 48}, "permittivity_at_633_nm": {"ε1": 17, "ε2": 20}, "interband_ε2": {"0.5 eV": 65, "0.75 eV": 22, "1 eV": 14, "1.25 eV": 13, "1.5 eV": 14, "2 eV": 22, "3 eV": 13, "5 eV": 7.0}, "colour_CIELAB": {"L*": 81, "a*": -4, "b*": -8, "C*": 9}, "sunlight_absorbed_by_an_opaque_piece_percent": 43, "daylight_through_a_10_nm_film_percent": 13, "width_of_hyperbolic_range_eV": 0.0, "absorption_of_a_small_sphere_in_water_um2_per_um3": {"400 to 700 nm": 9.7, "700 to 1350 nm": 6.8}, "mean_interband_ε2_from_800_to_2500_nm": 20}, "structure": {"cell": {"a": 3.957, "c": 15.745}, "sites": [["Sc", "1a", 0, 0, 0], ["Sc", "2g", 0, 0, 0.2548], ["Pd", "1c", 0.5, 0.5, 0], ["Pd", "1d", 0.5, 0.5, 0.5], ["Pd", "2h", 0.5, 0.5, 0.2525], ["Pd", "4i", 0, 0.5, 0.1265], ["Pd", "4i", 0, 0.5, 0.3796], ["Zn", "1b", 0, 0, 0.5]], "relaxed_in": "r²SCAN", "starting_structure": "a calculated one from the Alexandria database"}, "ground_state": {"method": "r²SCAN", "program": "dft", "energy_above_hull_meV_per_atom": 17, "magnetic_order": "none"}, "notes_on_the_results": {"notes": ["The free electrons' plasma energy is 4.09 eV (4.5 across c and 3.2 along c). The plasmon is given for light polarised across c, where the crystal conducts best. That polarisation's ε₁ first rises through zero at 1.23 eV, but with an ε₂ of 14 that is too damped to count as a plasmon. The lowest zero that is sharp, or has little loss, is the plasmon at 9.14 eV.", "Up to 8 eV, the mean ε₂ of the transitions between bands has local peaks of 39 at 2.4 eV and 15 at 4.0 eV. For light polarised across c, the ε₂ of the transitions between bands is already over 1 at 0.3 eV, the lowest energy that is looked at, so no onset is given. A clear window, in which it stays under 1 just above the plasmon, is looked for only where the plasmon lies under 5 eV.", "At 633 nm, depending on the polarisation, it reflects 48% across c and 51% along c, a contrast of 3 points.", "Between 0.5 and 5 eV, a small sphere of it in water absorbs with its most prominent peak at 1.25 eV, where its cross-section for each volume is 8.6 μm² per μm³ and ε is 0.62 + 14i for the polarisation that absorbs most. By 5 eV that cross-section has risen further, to 76. The sphere's plasmon needs ε₁ near −3.5 and a small ε₂."]}, "run_times": {"this_property": ["r²SCAN single point with independent-particle optics (16 atoms, 256 k-points, 128-point k-mesh for the optics, 283 bands, k·p interpolation between the k-points): 9.6 min on 4 vCPUs (Intel Xeon)."]}}